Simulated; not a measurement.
{"formula": "HgBiSb", "space_group": "P2_1/m", "property": "plasma frequency and Fermi velocity", "method": {"name": "r²SCAN+rVV10", "program": "The DFT code and BoltzTraP2 26.3.1", "known_error": "In our tests on 28 metals, its plasma frequencies missed the measured ones by 13% in the median and were mostly too high, most of all in the magnets Fe and FeSn, at 1.7 and 2.6 times the measured."}, "notes": ["BoltzTraP2 interpolated the bands from 288 irreducible k-points. The sums over the Fermi surface are at 300 K, without spin–orbit coupling. The plasma frequency is Drude's, unscreened. All electrons are taken to have one mean free path λ, which isn't calculated. Correlations that make electrons heavier are left out."], "structure": {"cell": {"a": 7.091, "b": 4.199, "c": 7.28, "beta": 110.83}, "sites": [["Hg", "2e", 0.0026, 0.25, 0.2771], ["Bi", "2e", 0.3626, 0.25, 0.0363], ["Sb", "2e", 0.6192, 0.25, 0.4587]], "relaxed_in": "r²SCAN+rVV10", "starting_structure": "a calculated one from the Alexandria database"}, "values": {"plasma_frequency_eV": 2.55, "rms_fermi_velocity_1e5_m_per_s": 6.63, "resistivity_times_mean_free_path_1e-16_ohm_m2": 54.5, "lowest_plasma_frequency_eV": 2.42, "highest_plasma_frequency_eV": 2.66, "resistivity_times_mean_free_path_along_best_axis_1e-16_ohm_m2": 52.8, "resistivity_times_mean_free_path_along_worst_axis_1e-16_ohm_m2": 57.5}, "ground_state": {"method": "r²SCAN+rVV10", "program": "dft", "energy_above_hull_meV_per_atom": 109, "magnetic_order": "none"}, "notes_on_the_results": {"notes": ["The plasma frequency is 2.66 eV along b, 2.56 normal to the ab plane and 2.42 along a, with a root mean square of 2.55. On their own k-mesh, these sums have 0.19 states per eV and atom at the Fermi level.", "The resistivity times λ is 52.8 × 10⁻¹⁶ Ω m² along b, 53.5 at 3° from [101] and 57.5 at 2° from [10−1], with a harmonic mean of 54.5.", "The remaining notes are on the crystal's structure and ground state.", "Spin–orbit coupling takes the ground state's density of states at the Fermi level from 0.19 to 0.23 per eV per atom."]}, "run_times": {"this_property": ["r²SCAN+rVV10 single point with band energies, 3 runs (6 atoms, 240 k-points): from 11 s (bands at 110 k-points) to 15 s (bands at 288 k-points) on 16 vCPUs (AMD EPYC), summing to 38 s.", "BoltzTraP2, band interpolation and Boltzmann transport, 2 runs (6 atoms, 3 bands): 4 s (110 irreducible k-points) and 5 s (288 irreducible k-points) on 4 vCPUs (Intel Xeon).", "Together these used 11 vCPU-minutes."]}}